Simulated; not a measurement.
{"step": "CH3OH* → CH2OH* + H*", "face": "ε-TaN(10-11)", "about": "Part of a network of reactions for the thermal atomic layer deposition of TaN on itself. The slab was cut from the crystal at rev-vdW-DF2's lattice (a = 5.210, c = 2.913 Å), and is 9.2 Å thick, with its lowest 58% of atoms held and N outermost. In rev-vdW-DF2 it had the lowest surface energy of 12 endings with the film's own formula, of 4 low-index faces that aren't polar, each in its smallest cell. In rev-vdW-DF2's tests of this slab with Cl, CO and an adatom, a finer k-mesh than the energies' moved an energy of adsorption by up to 0.02 eV (0.7%), a wider cell (where the site was the same) by 0.006 eV (0.3%), and more held layers by 0.03 eV (1.1%), where the percentages are of those energies' mean size. Vibrations are taken on a rigid slab, so by the reduced mass the stretch of a bond to one of its N, other than H's, can be a quarter or more too low. The film is taken to be this form of the crystal, though it may grow in another, or be amorphous.", "method": "Plane-wave PAW DFT in our DFT code. rev-vdW-DF2 made the structures and vibrations, from starts that learned potentials proposed, and r²SCAN+rVV10, optB88-vdW and RPBE are single points on those structures. optB88-vdW is close kin to rev-vdW-DF2, so their agreement shows little, and RPBE has no dispersion, so it binds large fragments too weakly. A star marks what is adsorbed. Each fragment is alone in its cell on a clean face, where a film that grows is crowded and rough. Energies are electronic, with no zero-point energy unless they say so. The slab is Ta48N48, with its lowest 56 atoms held, in a cell of 1.12 nm² by 25 Å, with a dipole correction. Its k-mesh is 2×2 shifted for structures and 3×3 shifted for energies, which are extrapolated from a Gaussian smearing of 0.2 eV. Each energy had a search for lower electronic states. rev-vdW-DF2's also tested for a magnet, and the other methods have spin only where it found one. Wavenumbers are with the slab held still, so by the reduced mass the stretch of a bond to one of its atoms is too low, by up to about half where that atom is much the lighter. Reactants and products are each at their lowest found, and apart, from runs that aren't among those timed here. Free molecules and solids were relaxed in rev-vdW-DF2 too, in cells and meshes of their own, and each method has one cutoff for them and the slab. Atoms count as bonded within 1.22 times the sum of their covalent radii plus 0.1 Å, and hollows of different stacking aren't told apart.", "search": "The learned potential PET-MAD began 18 scans and 40 guesses with the bonds half made, and refined the lowest, which it also tried at 24 other places. Another learned potential climbed from 32 copies of the lowest tops. DFT tried 4 of the lowest paths, and a lower one may exist. Moves between sites and conformers are taken to be faster than the step. One calculator jumped between all these structures, which is the likely cause of any warning on its trajectory's energy.", "known_errors": ["Against 15 barriers of small molecules on Ru, Rh, Ir and NiAl, derived from measurements (three are those of functionals that match molecular beams, one of them RPBE), the mean absolute error was 0.41 eV (46% of the mean size) in rev-vdW-DF2, 0.50 (55%) in r²SCAN+rVV10, 0.35 (39%) in optB88-vdW and 0.16 (18%) in RPBE. On average rev-vdW-DF2 put the 7 from the gas 0.56 eV (77%) too low, the 5 splittings on the surface 0.29 eV (31%) too low and the 3 recombinations 0.28 eV (22%) too high. In rev-vdW-DF2, 29 differences between them of over 0.2 eV (0.87 on average) were 58% off, and 86% had the right sign. So rev-vdW-DF2 missed our pass mark (0.2 eV and 25%, with differences under 50% off and 85% right in sign). RPBE met it. Trends between faces are barely tested. No measured case had a halogen, a precursor or a large ligand, or was on Mo or a silicide.", "A random 162 steps were searched again on PET-MAD alone, about three times as hard and from another seed. In rev-vdW-DF2 its top was over 0.1 eV lower (about 14% of a typical barrier) in 24, and that much higher in 11. Only 10 of the lower ones were converged saddles that lead to the products, and those were at most 0.5 eV lower.", "As a test of the program alone, VASP made r²SCAN+rVV10 single points on the same structures for 1099 steps of smaller fragments without spin. Its barriers differed from our DFT code's by a mean 0.004 eV (0.6% of their mean size), and by at most 0.03."], "outcome": "The top is a saddle that was converged on DFT's forces, with a negative curvature along its mode. DFT relaxations from its two sides gave the structures before and after it. Those could stop at 0.05 eV/Å, so either may be a shelf and no true minimum.", "top_above_the_reactants_eV": {"rev-vdW-DF2": 0.82, "r²SCAN+rVV10": 0.81, "optB88-vdW": 0.88, "RPBE": 0.99, "range": "0.18 eV, 21% of their mean size (0.07 eV without RPBE)"}, "top_above_the_free_molecule_eV": {"rev-vdW-DF2": -0.66, "r²SCAN+rVV10": -0.85, "optB88-vdW": -0.66, "RPBE": 0.13, "range": "0.98 eV, 170% of their mean size (0.19 eV without RPBE)", "signs": "differ, but only by RPBE's"}, "reaction_energy_eV": {"rev-vdW-DF2": -0.66, "r²SCAN+rVV10": -0.71, "optB88-vdW": -0.61, "RPBE": -0.36, "range": "0.35 eV, 60% of their mean size (0.10 eV without RPBE)", "signs": "agree"}, "rates": {"about": "By transition-state theory, at kT/h over the highest in free energy of the top and the two sides, with no tunnelling, diffusion or count of equivalent paths. Where two fragments meet, a constant is per site, and is to be multiplied by both coverages. The adsorbate's atoms vibrate harmonically on a rigid slab, with imaginary modes and those under 50 cm⁻¹ raised to that, which understates the entropy of what is loosely bound.", "°C": [200, 300, 400], "forward": {"rev-vdW-DF2_zero_point_change_to_the_top_eV": -0.14, "rev-vdW-DF2_prefactor_over_the_top_at_300_°C_per_s": "5.9e+11", "log10_rate_constant_per_s": {"rev-vdW-DF2": [4.5, 5.8, 6.7], "r²SCAN+rVV10": [4.7, 5.9, 6.8], "optB88-vdW": [3.9, 5.3, 6.3], "RPBE": [2.7, 4.3, 5.4], "range": [2.0, 1.6, 1.4], "range_without_RPBE": [0.8, 0.6, 0.5]}}, "backward": {"rev-vdW-DF2_zero_point_change_to_the_top_eV": -0.02, "rev-vdW-DF2_prefactor_over_the_top_at_300_°C_per_s": "1.0e+13", "log10_rate_constant_per_s": {"rev-vdW-DF2": [-2.5, 0.2, 2.1], "r²SCAN+rVV10": [-3.0, -0.2, 1.8], "optB88-vdW": [-2.7, 0.1, 2.0], "RPBE": [-1.2, 1.3, 3.0], "range": [1.8, 1.5, 1.2], "range_without_RPBE": [0.5, 0.4, 0.3]}}, "from_the_gas": {"about": "Of an ideal gas that is trapped at every collision, and then either leaves or takes this step, on 15 sites a nm².", "collisions_per_site_and_s_at_10_Pa": [14000.0, 13000.0, 12000.0], "log10_chance_per_collision": {"rev-vdW-DF2": [0.0, 0.0, 0.0], "r²SCAN+rVV10": [0.0, 0.0, 0.0], "optB88-vdW": [0.0, 0.0, 0.0], "RPBE": [-5.2, -5.0, -4.9], "range": [5.2, 5.0, 4.9], "range_without_RPBE": [0.0, 0.0, 0.0]}}}, "in_rev-vdW-DF2": {"apart": {"CH3OH*": "O to 1 Ta", "CH2OH*": "C to 2 Ta; O to 1 Ta", "H*": "H to 2 Ta"}, "along_the_path": {"before": {"eV_against_the_top_on_the_structures_mesh": -0.15, "parting_C1–H4_Å": 1.14, "bonded": "C to 1 Ta; H to 1 Ta; O to 1 Ta"}, "top": {"eV_against_the_top_on_the_structures_mesh": 0.0, "parting_C1–H4_Å": 1.35, "bonded": "C to 1 Ta; H to 1 Ta; O to 1 Ta"}, "after": {"eV_against_the_top_on_the_structures_mesh": -1.14, "parting_C1–H4_Å": 2.4, "bonded": "C to 1 Ta; H to 2 Ta; O to 1 Ta"}}, "at_the_top": {"bonds_to_the_slab_Å": {"C1–Ta(s)": [2.45], "H4–Ta(s)": [1.9], "O5–Ta(s)": [2.36]}, "own_bonds_Å": {"C1–H2": 1.1, "C1–H3": 1.1, "C1–H4": 1.35, "C1–O5": 1.45, "O5–H6": 1.0}, "bader_charge_e": -0.32, "bader_charges_e": {"C1": 0.2, "H2": 0.05, "H3": 0.05, "H4": -0.09, "O5": -1.12, "H6": 0.6}, "work_function_eV": {"clean": 4.28, "with_it": 3.85}, "d_band_centre_of_the_bonded_atoms_when_clean_eV": 0.88, "largest_move_of_a_slab_atom_Å": 0.08, "wavenumbers_cm-1": "842i 112 147 201 245 421 603 809 936 1059 1094 1220 1257 1398 1733 2915 2994 3241", "structure_Å": "C1 0.00 0.00 1.65; H2 0.54 -0.38 2.53; H3 -0.42 0.99 1.91; H4 0.96 -0.39 0.78; O5 -1.06 -0.92 1.30; H6 -1.96 -0.48 1.37; Ta(s) 0.60 0.93 -0.54; Ta(s) -1.69 -1.69 -0.85"}}, "notes": ["No barrier was sought between the gas and its adsorbed state."], "run_times": ["a search for a fragment's poses with the learned potential PET-MAD (102 atoms): 350 s on 16 vCPUs (Intel Xeon).", "a search for a step's saddles with the learned potential PET-MAD (102 atoms): 1,394 s on 16 vCPUs (Intel Xeon).", "rev-vdW-DF2 search for a saddle and its ends in our DFT code, with the learned potential PET-MAD choosing the steps, 2 runs (102 atoms): 762 to 2,133 s each on 16 vCPUs (Intel Xeon).", "rev-vdW-DF2 relaxation of a slab in our DFT code (96 atoms): 72 s on 16 vCPUs (AMD EPYC).", "rev-vdW-DF2 single point on a slab in our DFT code, with a search for lower electronic states, 3 runs (96 to 102 atoms): 51 to 1,593 s each on 16 vCPUs (Intel Xeon).", "r²SCAN+rVV10 single point on a slab in our DFT code, with a search for lower electronic states, 2 runs (96 to 102 atoms): 514 to 718 s each on 16 vCPUs (AMD EPYC, Intel Xeon).", "optB88-vdW single point on a slab in our DFT code, with a search for lower electronic states, 2 runs (96 to 102 atoms): 78 to 286 s each on 16 vCPUs (AMD EPYC, Intel Xeon).", "RPBE single point on a slab in our DFT code, with a search for lower electronic states, 2 runs (96 to 102 atoms): 101 to 153 s each on 16 vCPUs (Intel Xeon).", "searches for saddles and their ends with a learned potential, and not DFT (102 atoms): 29 s on one shared H100.", "rev-vdW-DF2 force constants of an adsorbate by finite differences in our DFT code (102 atoms): 793 s on 16 vCPUs (AMD EPYC)."]}